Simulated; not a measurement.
{"formula": "TlCl", "space_group": "Pm-3m", "property": "the optical frequencies, with the atoms that move in each", "method": {"name": "lattice dynamics at Γ, starting from the crystal as relaxed in rVV10", "program": "VASP 6.6.1", "run_in": "rVV10", "as_run": ["VASP calculated the vibrations at Γ from displacements in rVV10, for the relaxed crystal."], "in_general": "The harmonic frequencies at the zone centre of the primitive cell are calculated in the ground state's own method and magnetic order, for a metal or an insulator. They leave out the longitudinal shift, anharmonicity and the rest of the zone, so they can't show that a crystal is stable. Against 15 or more crystals' measurements, r²SCAN's and HSE06's highest frequency was typically 2 or 3% off, more if soft. Our DFT code gives the force constants, or VASP the forces on displaced atoms, from which our own scripts take them. The scripts impose the crystal's symmetry and the acoustic sum rule, and find the modes."}, "notes": ["VASP calculated the vibrations at Γ from displacements in rVV10, for the relaxed crystal."], "structure": {"cell": {"a": 3.842}, "sites": [["Tl", "1a", 0, 0, 0], ["Cl", "1b", 0.5, 0.5, 0.5]], "relaxed_in": "rVV10", "starting_structure": "a measured one from the Crystallography Open Database"}, "values": {"lowest_optical_vibration_at_Γ_in_cm⁻¹": 62, "highest_vibration_at_Γ_without_the_longitudinal_shift_in_cm⁻¹": 62}, "notes_on_the_results": {"notes": ["Optical vibrations at Γ in cm⁻¹: 62 (×3). Its kinetic energy is 85% Cl and 15% Tl. In a polar crystal these are the transverse frequencies.", "Each element's frequency in cm⁻¹, if one of its atoms moved in every primitive cell, all in step, with the other atoms held, as a root mean square over sites and directions: Tl 24 and Cl 57. That leaves out the forces between an atom and its own copies, the nearest 3.8 Å away, so an atom that moved alone could be far faster. The root mean square of all the frequencies at Γ, with the three acoustic ones as zero, is 44 cm⁻¹."]}, "run_times": {"this_calculation": ["VASP, rVV10 forces in one displaced cell for Γ phonons, 2 runs (2 atoms, 256 k-points): 32 to 35 s each on 16 vCPUs (AMD EPYC)."]}}